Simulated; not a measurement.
{"title": "the first reaction of Cl₂ near the Si–Si back bond of (*Si)₂SiF₂, on Si(100)-(2×1), with one F on each dimer atom (after 1 F₂)", "sort": "an etchant's first reaction at a bond", "process": "chemical etching, by neutral molecules or atoms in a vacuum, with no ions, light or solvent", "equation": "the surface + Cl₂(g) → Cl (on a further Si46 and a further Si51) + Cl (on the site's own Si49), with the surface's Si46–Si51 parted", "notation": "A star marks an atom that is bound to the rest of the solid, a dot a dangling bond, and (g) one molecule or atom in the gas.", "surface": "Si(100)-(2×1), with one F on each dimer atom. The surface had already been through (*Si)₂(*SiF)SiF + F₂(g) → (*Si)₂SiF₂ + *SiF₂. Each earlier step gave the lowest such product that a search found, whatever its barrier.", "molecules": ["Cl₂, chlorine"], "method": {"slab": "The slab was cut from the bulk crystal, with 7 atomic layers and an H-capped back. The lowest 2 layers and their H are held. For this record DFT relaxed all but the 32 held atoms of the slab's 82 (Si₅₆H₁₆F₁₀), in a periodic cell of 10.87 by 10.87 Å at 90° (1.18 nm²) that is 27.5 Å high. The cell's sides and the held atoms' places were set beforehand, with our DFT code, another plane-wave PAW code.", "dft": "Plane-wave PAW DFT in VASP 6.6.1, with a cutoff of 500 eV, a 2×2 mesh of k-points shifted from Γ by 0.5 and 0.5 of a step, Gaussian smearing of 0.01 eV and a dipole correction. Each gas is one molecule in a box, at the same cutoff. The PAW datasets are VASP's Cl_h, F_GW_new, H_GW and Si, whose projectors are applied in real space on slabs. Structures were converged on r²SCAN+rVV10's own forces, to 0.03 eV/Å unless a doubt says otherwise, by our optimiser, in which a learned potential only chooses the next point. Each energy is then a single point from a fresh start, with its total moment held at a whole number. Where a closed shell on a slab had orbitals that polarise easily, or a narrow gap, a start with opposed moments was tried too, and a triplet if that won, if the gap was narrow or, in r²SCAN+rVV10, if one atom had filled and empty levels close together. A molecule with a small gap was tried at other total moments. Other methods began from r²SCAN+rVV10's moments, and on a slab kept an open shell's total. The lowest state is given, and that search can miss a lower one. The values in HSE06-D3(BJ), rev-vdW-DF2 and RPBE are such single points on r²SCAN+rVV10's structures, and not those methods' own minima or saddles. RPBE has no dispersion term, so can put a state that dispersion binds, as it does a large adsorbed molecule, far too high. Short launches in RPBE start each run, seed its spins, and print the charges of r²SCAN+rVV10's orbitals, which they then hold still. Their energies and forces, of which VASP can warn, aren't used. HSE06's exact exchange is on VASP's coarser grid (PRECFOCK = Fast), which by an estimate puts about 1% of such cases off by 0.02 to 0.05 eV, or over 10% of a small value.", "search": "Paths were searched with the potential PET-MAD (PET-MAD-S 1.6, learned from r²SCAN without spin), with D3(BJ) added. From 5 choices of reacting atoms it relaxed 112 poses with the bonds half made, tried to climb from 20 of them to saddles, and drove the bonds from 10 other starts, and found 7 paths, repeats included. The choices were of these sorts: end on; side on. 4 of the lowest paths were then tried in DFT. The record gives one that runs downhill from the gas if there is one, and otherwise the lowest, preferring those without side reactions. Each saddle has a negative curvature in DFT, and was followed down on both sides. A lower path, or another reaction altogether, may exist. Any barrier between the gas and the path's start wasn't searched for in DFT. Beside those counts, a second search from 40 new starts, with another learned potential, offered DFT no further path. Paths that begin after some other reaction were refused. That was so for 10 of the first search's tries, so another reaction may come first.", "zero_point_terms": "They are harmonic, from the vibrations of 10 atoms at and around the reacting bonds, with all the others held. DFT's are from central differences of 0.03 Å, which soften the turning of an X–H, so that a free H₂'s or HF's reads up to about 200i cm⁻¹. "}, "known_errors": ["Where 17 saddles from the same search were set against experiments, mostly for small molecules on silicon and metals, r²SCAN+rVV10's energy from the gas was off by 0.38 eV on average (70% of their mean size), and too low in 16. Against seven measured activation energies of eliminations from silanes, halodisilanes and germanes in the gas, r²SCAN+rVV10 with zero-point terms was off by 0.18 eV on average (8%), and missed our mark on the changes between like reactions (0.28 eV off, or about 100% of their mean size). On those molecules ωB97M-V (7%) and CCSD(T) (5%) met our marks. The highest step of one atom's removal didn't predict the measured activation energies of eight whole etches of Si and SiO₂, and missed our mark. Three of those, all by halogens or their atoms, had a stage for which no path to a stable product was found, and the other five were off by 0.8 eV on average (about 80%). These checks, and any counts of repeated searches, are from calculations in our DFT code, another code. The quickest 26 of 28 steps that were searched afresh in both codes had the same sort of outcome, though in one a search found only a part of the path. Their r²SCAN+rVV10 barriers and other energies differed by a mean 0.018 eV (under 2%), and by at most 0.05 eV but for two reaction energies (0.13 and 0.28 eV), whose searches probably found different products. The other 2 weren't compared.", "In a random 44 steps with a whole barrier, a harder search from another seed moved that by a mean 0.04 eV (3%), and lowered no highest saddle by over 0.05 eV, but in two it found only a barrier 0.3 or 0.5 eV (5 or 48%) higher. Of eight with a partial or stray path, it lowered one by 1.05 eV (75% of those barriers' mean). Of 11 with no barrier, it gave a saddle in one. ", "Energies are electronic ones, extrapolated to no smearing, with no zero-point, thermal or entropy terms and no spin–orbit coupling. They hold for this slab and coverage, and the slab's size wasn't varied for this case.", "A surface that earlier steps prepared may not be in its lowest form. ", "Only this bond was searched, so the etchant may react more easily at another. "], "doubts": ["Some of these results are doubtful; see the notes after them."], "reacting_bonds": {"mechanism_searched": "A search for the cleavage of just this bond found no path from the whole etchant and surface. So this one asked only for one Cl–Cl bond's parting beside it, and the equation tells what followed. A further try then did find a path for that cleavage, which has a record of its own.", "how_the_search_began": "side on", "bonds_to_break": ["Cl83–Cl84"], "pairs_that_the_search_drew_together": ["Si49–Cl83", "Si41–Cl84"], "bonds_free_to_break_or_stay": ["Si49–Si41"]}, "outcome": "One saddle was found on the path.", "values": [{"quantity": "barrier", "definition": "The energy of the saddle less that of the path's start.", "eV": {"r²SCAN+rVV10": 0.35, "HSE06-D3(BJ)": 0.58, "rev-vdW-DF2": 0.27, "RPBE": 0.71}}, {"quantity": "saddle's energy from the gas", "definition": "The energy of the saddle less that of the reactants apart. It's negative where the saddle lies below the gas's level.", "eV": {"r²SCAN+rVV10": 0.12, "HSE06-D3(BJ)": 0.37, "rev-vdW-DF2": 0.07, "RPBE": 0.92}}, {"quantity": "reverse barrier", "definition": "The energy of the saddle less that of the path's end.", "eV": {"r²SCAN+rVV10": 1.5, "HSE06-D3(BJ)": 1.5, "rev-vdW-DF2": 1.3, "RPBE": 1.18}}, {"quantity": "largest rise", "definition": "Each method's own largest rise from one state to a later one, between the reactants and the products, among the states that it calculated. In r²SCAN+rVV10 it's from the path's start to the saddle.", "eV": {"r²SCAN+rVV10": 0.35, "HSE06-D3(BJ)": 0.58, "rev-vdW-DF2": 0.27, "RPBE": 0.92}}, {"quantity": "adsorption energy", "definition": "The energy of the path's start less that of the reactants apart. It's negative where the gas binds, before it reacts. Only places near the reacting sites were searched.", "eV": {"r²SCAN+rVV10": -0.23, "HSE06-D3(BJ)": -0.21, "rev-vdW-DF2": -0.19, "RPBE": 0.21}}, {"quantity": "reaction energy", "definition": "The energy of the path's end less that of the reactants apart. It's negative where the step releases energy. The product is the minimum in which this path ends, and may not be the lowest.", "eV": {"r²SCAN+rVV10": -1.38, "HSE06-D3(BJ)": -1.13, "rev-vdW-DF2": -1.23, "RPBE": -0.26}}], "states": {"about": "All of these are r²SCAN+rVV10's, unless a key names another method. An atom's number is its place in the cell, and a bonded neighbour is any atom within about 1.3 times the sum of the covalent radii, which at a saddle can be a mere contact. Energies count from the surface before the step, with any arriving gas far away. An imaginary wavenumber is from DFT's curvature along a direction that the optimiser's model gave, so its size is roughly a lower limit. A slab's gap and edges are those of the whole thin slab at its k-points, surface states and underside included, so they aren't the material's own. Those points omit Γ, so they can overstate even the slab's gap, and serve only to compare states. Where a molecule has no bound empty level, its LUMO is a state of its box. The dipole is the whole cell's, and is positive where its positive end is on top. Bader's charges are left out where their basins were doubtful, and on a slab with covalent bonds between like atoms, where their signs can mislead. Hirshfeld's are on another scale, and are usually several times smaller. ", "in_order": [{"state": "the surface before the step", "is": "a minimum", "lengths_Å": {"Si49–Si41": 2.35}, "bonded_neighbours_Å": {"Si41": "Si49 2.35, Si37 2.35, Si50 2.36, Si34 2.37", "Si49": "F81 1.58, F73 1.60, Si48 2.35, Si41 2.35"}, "hirshfeld_charges_e": {"Si41": -0.02, "Si49": 0.34}, "gap_eV": {"r²SCAN+rVV10": 1.45, "HSE06-D3(BJ)": 1.91}, "band_edges_from_the_vacuum_eV": {"r²SCAN+rVV10": {"highest_filled": -6.76, "lowest_empty": -5.31}, "HSE06-D3(BJ)": {"highest_filled": -7.13, "lowest_empty": -5.22}}, "dipole_e_Å": -1.03}, {"state": "the arriving gas", "is": "a molecule of Cl₂", "lengths_Å": {"Cl83–Cl84": 1.99}, "bonded_neighbours_Å": {"Cl83": "Cl84 1.99", "Cl84": "Cl83 1.99"}, "hirshfeld_charges_e": {"Cl83": 0.0, "Cl84": 0.0}, "homo_lumo_gap_eV": {"r²SCAN+rVV10": 3.5, "HSE06-D3(BJ)": 4.8}}, {"state": "the path's start", "is": "a minimum", "energy_eV": -0.23, "lengths_Å": {"Cl83–Cl84": 1.99, "Si49–Cl83": 3.94, "Si41–Cl84": 4.68, "Si49–Si41": 2.35}, "bonded_neighbours_Å": {"Si41": "Si49 2.35, Si37 2.36, Si50 2.36, Si34 2.37", "Si49": "F81 1.58, F73 1.60, Si48 2.34, Si41 2.35", "Cl83": "Cl84 1.99", "Cl84": "Cl83 1.99"}, "hirshfeld_charges_e": {"Si41": -0.02, "Si49": 0.33, "Cl83": 0.02, "Cl84": 0.02}, "gap_eV": {"r²SCAN+rVV10": 1.45, "HSE06-D3(BJ)": 1.91}, "dipole_e_Å": -1.01}, {"state": "the saddle", "is": "a saddle", "energy_eV": 0.12, "lengths_Å": {"Cl83–Cl84": 2.17, "Si49–Cl83": 3.78, "Si41–Cl84": 3.63, "Si49–Si41": 2.36}, "bonded_neighbours_Å": {"Si41": "Si49 2.36, Si50 2.37, Si37 2.37, Si34 2.38", "Si49": "F81 1.58, F73 1.60, Si48 2.34, Si41 2.36", "Cl83": "Cl84 2.17", "Cl84": "Cl83 2.17, Si46 2.58, Si51 2.61"}, "hirshfeld_charges_e": {"Si41": -0.02, "Si49": 0.33, "Cl83": -0.06, "Cl84": 0.07}, "gap_eV": {"r²SCAN+rVV10": 1.22, "HSE06-D3(BJ)": 1.73}, "dipole_e_Å": -1.16, "other_bonds_since_the_reactants": "Si46–Cl84 and Si51–Cl84 formed"}, {"state": "the path's end", "is": "a minimum", "energy_eV": -1.38, "lengths_Å": {"Cl83–Cl84": 3.59, "Si49–Cl83": 2.12, "Si41–Cl84": 4.09, "Si49–Si41": 2.43}, "bonded_neighbours_Å": {"Si41": "Si50 2.37, Si37 2.38, Si34 2.39, Si49 2.43", "Si49": "F81 1.62, F73 1.63, Cl83 2.12, Si41 2.43, Si48 2.52", "Cl83": "Si49 2.12", "Cl84": "Si51 2.19, Si46 2.29"}, "hirshfeld_charges_e": {"Si41": -0.01, "Si49": 0.3, "Cl83": -0.14, "Cl84": 0.1}, "gap_eV": {"r²SCAN+rVV10": 1.07, "HSE06-D3(BJ)": 1.5}, "dipole_e_Å": -1.11, "other_bonds_since_the_reactants": "Si46–Cl84 and Si51–Cl84 formed, and Si46–Si51 parted"}]}, "structures": {"about": "Positions in Å of the reacting groups and the atoms that hold them, with the vacuum along +z. The minima and saddles are r²SCAN+rVV10's. The slab is periodic in its plane, so two bonded atoms may be printed a cell apart.", "the path's start": "Si34 2.73 8.18 12.45; Si37 5.40 5.41 12.30; Si41 4.14 6.78 13.74; Si46 1.31 9.56 13.75; Si48 1.36 4.02 13.68; Si49 2.59 5.52 14.97; Si50 5.97 7.66 14.95; Si51 2.19 11.40 14.93; F73 1.52 6.57 15.54; F81 3.22 4.80 16.23; Cl83 3.08 6.96 18.60; Cl84 2.81 8.75 17.77", "the saddle": "Si34 2.72 8.18 12.48; Si37 5.38 5.43 12.32; Si41 4.11 6.78 13.80; Si46 1.31 9.54 13.84; Si48 1.36 4.00 13.66; Si49 2.52 5.51 15.00; Si50 5.98 7.65 14.95; Si51 2.23 11.54 15.06; F73 1.34 6.51 15.44; F81 3.07 4.88 16.34; Cl83 3.10 7.98 17.80; Cl84 2.56 9.15 16.05", "the path's end": "Si34 2.77 8.04 12.46; Si37 5.38 5.43 12.33; Si41 4.09 6.67 13.91; Si46 1.15 9.28 13.63; Si48 1.44 4.17 13.68; Si49 2.52 5.63 15.44; Si50 5.97 7.68 14.96; Si51 2.39 12.09 15.34; F73 1.07 6.38 15.42; F81 2.52 4.28 16.31; Cl83 3.29 6.82 17.02; Cl84 2.22 9.92 15.56"}, "notes_on_the_results": {"doubts": ["By the path's end, Si46–Si51 parted too. The search didn't ask for that, and the energies include it.", "Another proposed path, which might be lower, came to nothing in DFT. The etchant had already reacted where the path began."]}, "run_times": ["search for the lowest product with the learned potential PET-MAD and D3(BJ), 2 runs (82 to 84 atoms): 148 to 163 s each on 16 vCPUs (Intel Xeon).", "relaxations with the learned potential PET-MAD and D3(BJ) (82 atoms): 197 s on 8 vCPUs (AMD EPYC).", "search for the step's paths with the learned potential PET-MAD and D3(BJ), 2 runs (84 atoms): 1,947 to 4,907 s each on 16 vCPUs (AMD EPYC, Intel Xeon).", "starts for a second search with the learned potential PET-MAD and D3(BJ), 2 runs (84 atoms): 176 to 226 s each on 8 vCPUs (AMD EPYC, Intel Xeon).", "searches for saddles and their ends with a learned potential, and not DFT, 2 runs (84 atoms): 165 to 332 s each on one shared H100.", "search for open lines to the bond with the learned potential PET-MAD and D3(BJ) (84 atoms): 528 s on 16 vCPUs (AMD EPYC).", "first guesses at the step's saddles with the learned potential PET-MAD and D3(BJ) (84 atoms): 166 s on 16 vCPUs (AMD EPYC).", "relaxations with a learned potential, and not DFT (84 atoms): 37 s on one shared H100.", "checks of the proposed structures with the learned potential PET-MAD and D3(BJ) (84 atoms): 35 s on 8 vCPUs (AMD EPYC).", "search for an intact product with the learned potential PET-MAD and D3(BJ) (84 atoms): 269 s on 16 vCPUs (AMD EPYC).", "single points of a molecule or a capped cluster in HSE06-D3(BJ), ωB97M-V, r²SCAN+rVV10, in a triple-zeta basis, in PySCF, 2 runs (2 to 20 atoms): 11 to 140 s each on 8 vCPUs (AMD EPYC, Intel Xeon).", "CCSD(T) of a molecule or a capped cluster in a triple-zeta basis, with MP2 in a quadruple-zeta one, in PySCF, 4 runs (20 to 22 atoms): 610 to 2,267 s each on 16 vCPUs (AMD EPYC).", "CCSD(T) of a molecule or a capped cluster in a triple-zeta basis, with MP2 in a quadruple-zeta one, in PySCF (2 atoms): 8 s on 8 vCPUs (Intel Xeon).", "single points of a molecule or a capped cluster in HSE06-D3(BJ), ωB97M-V, r²SCAN+rVV10, in a triple-zeta basis, in PySCF, 3 runs (22 atoms): 119 to 147 s each on 16 vCPUs (AMD EPYC, Intel Xeon)."]}